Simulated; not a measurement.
{"formula": "CoTiO3", "space_group": "R-3", "property": "the optical frequencies, with the atoms that move in each", "method": {"name": "lattice dynamics at Γ, starting from the crystal as relaxed in optB86b-vdW", "program": "VASP 6.6.1", "run_in": "optB86b-vdW", "as_run": ["VASP calculated the vibrations at Γ from displacements in optB86b-vdW, for the relaxed crystal, in its magnetic order."], "in_general": "The harmonic frequencies at the zone centre of the primitive cell are calculated in the ground state's own method and magnetic order, for a metal or an insulator. They leave out the longitudinal shift, anharmonicity and the rest of the zone, so they can't show that a crystal is stable. Against 15 or more crystals' measurements, r²SCAN's and HSE06's highest frequency was typically 2 or 3% off, more if soft. Our DFT code gives the force constants, or VASP the forces on displaced atoms, from which our own scripts take them. The scripts impose the crystal's symmetry and the acoustic sum rule, and find the modes.", "caveats": ["The ground state's runs didn't search the filling of the open d or f shell, so a state of lower energy, perhaps with a gap, may have been missed."]}, "notes": ["VASP calculated the vibrations at Γ from displacements in optB86b-vdW, for the relaxed crystal, in its magnetic order."], "values": {"lowest_optical_vibration_at_Γ_in_cm⁻¹": 138, "highest_vibration_at_Γ_without_the_longitudinal_shift_in_cm⁻¹": 646}, "structure": {"cell": {"a": 5.025, "c": 13.883}, "sites": [["Co", "6c", 0, 0, 0.149], ["Ti", "6c", 0, 0, 0.3545], ["O", "18f", 0.0182, 0.3647, 0.9199]], "relaxed_in": "optB86b-vdW", "starting_structure": "a measured one from the Crystallography Open Database"}, "notes_on_the_results": {"notes": ["Optical vibrations at Γ in cm⁻¹, each with the element that has the largest share of its kinetic energy: 138 (×2, 87% Co), 165 (92% Co), 217 (89% Ti), 228 (×2, 45% Ti), 260 (49% Co), 267 (×2, 94% O), 289 (×2, 78% O), 323 (×2, 55% Ti), 347 (55% O), 371 (99% O), 401 (×2, 94% O), 435 (×2, 72% O), 452 (97% O), 461 (69% O), 500 (×2, 88% O), 586 (×2, 87% O), 634 (96% O), 646 (99% O).", "Each element's frequency in cm⁻¹, if one of its atoms moved in every primitive cell, all in step, with the other atoms held, as a root mean square over sites and directions: Co 193, Ti 318 and O 432. The root mean square of all the frequencies at Γ, with the three acoustic ones as zero, is 373 cm⁻¹."]}, "run_times": {"this_calculation": ["VASP, optB86b-vdW forces in one displaced cell for Γ phonons, 10 runs (20 atoms, 500 k-points, spin-polarised): 75 min to 2.5 h each on 16 vCPUs, summing to 19 h."]}}